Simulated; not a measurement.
{"formula": "TlCaVO4", "space_group": "P2_1/m", "property": "one free layer's structure and bands, and the energy to peel it off the crystal", "method": {"name": "r²SCAN+rVV10, with HSE06 for the gap that is marked so", "program": "dft", "known_error": "In our tests its exfoliation energies lay within the wide scatter of measurements for three crystals and 35% under the one measurement for a fourth, the gaps of 11 monolayers were on average a fifth narrower than tunnelling spectra give on a substrate (which itself narrows them), and the ionisation energies of three dichalcogenides were within 0.15 eV of the usual values on a substrate, so that with the narrow gaps their affinities came out 0.4 to 0.6 eV too large, while wide-gap BN's ionisation energy was 1.5 eV too small. Those tests were all without HSE06."}, "notes": ["Here k is in the reciprocal vectors of the layer's cell.", "The layer's other figures leave out spin–orbit coupling.", "The layer was relaxed with about 14 Å of vacuum between its images, keeping its symmetry, and wasn't tested for distortions or unstable vibrations. Its cell is converged to about 0.3% by its stress, with any steps made between relaxations in fixed cells.", "The space group and the ground state are the bulk crystal's, as are the sizes of the errors in the later notes, though their warnings about the method hold for the layer too.", "The remaining notes are on the crystal's structure and ground state.", "In our tests on thirteen oxides of pentavalent V, the gap in r²SCAN was from 13% narrower than the measured one to 30% wider, and more often wider."], "caution": "Some of these results are doubtful; see the notes after them.", "structure": {"free_layer": {"layer_group_in_its_standard_setting": "p2_1/m11", "cell": {"a": 5.678, "b": 5.994, "gamma": 90.0}, "columns": ["element", "x", "y", "height_Å"], "atoms": [["Tl", 0.75, 0.8917, -2.813], ["Tl", 0.25, 0.1083, 2.813], ["Ca", 0.25, 0.3128, -0.588], ["Ca", 0.75, 0.6872, 0.588], ["V", 0.25, 0.8128, -1.03], ["V", 0.75, 0.1872, 1.03], ["O", 0.25, 0.0246, -2.149], ["O", 0.0122, 0.6363, -1.19], ["O", 0.4878, 0.6363, -1.19], ["O", 0.75, 0.066, -0.507], ["O", 0.25, 0.934, 0.507], ["O", 0.5122, 0.3637, 1.19], ["O", 0.9878, 0.3637, 1.19], ["O", 0.75, 0.9754, 2.149]], "relaxed_in": "r²SCAN+rVV10"}, "bulk_crystal": {"cell": {"a": 5.921, "b": 5.699, "c": 7.321, "beta": 106.13}, "sites": [["Tl", "2e", 0.2199, 0.25, 0.414], ["Ca", "2e", 0.2843, 0.25, 0.9298], ["V", "2e", 0.7561, 0.25, 0.8461], ["O", "2e", 0.9231, 0.25, 0.69], ["O", "2e", 0.9499, 0.25, 0.0662], ["O", "4f", 0.43, 0.5141, 0.1764]], "relaxed_in": "r²SCAN+rVV10", "starting_structure": "a calculated one from the Alexandria database"}}, "values": {"exfoliation_energy_meV_per_Å2": 19.5, "exfoliation_energy_meV_per_atom": 47, "layer_band_gap_eV": 4.25, "layer_gap_is_direct": false, "layer_least_direct_gap_eV": 4.38, "layer_valence_top_at": "a point near k = (0.26, 0.49)", "layer_conduction_bottom_at": "Γ", "layer_band_gap_hse06_eV": 5.27, "layer_band_gap_with_spin_orbit_eV": 4.22, "layer_ionisation_energy_eV": 6.51, "layer_electron_affinity_eV": 2.26, "layer_magnetic_order": "none", "layer_thickness_between_outermost_nuclei_Å": 5.63, "layer_strain_when_freed_percent": {"least": -0.4, "greatest": 1.2}, "layer_spacing_in_the_crystal_Å": 7.03, "shortest_contact_between_layers_Å": 3.02}, "ground_state": {"method": "r²SCAN+rVV10", "program": "dft", "energy_above_hull_meV_per_atom": 55, "magnetic_order": "none"}, "notes_on_the_results": {"notes": ["Where the edges lie is less sure than the gap, since other valleys may come close.", "In HSE06, by the DFT code, at the same positions and without spin–orbit coupling, the layer's gap is 5.27 eV, indirect by 0.16 eV. The crystal's gap in HSE06 is 4.82 eV.", "In the DFT code's r²SCAN+rVV10, the layer's gap is 4.22 eV with spin–orbit coupling and 4.25 eV without.", "The shortest contact between the crystal's layers is Tl–O, which may be partly a chemical bond, unlike those in the van der Waals crystals of our tests."]}, "run_times": {"this_property": ["r²SCAN+rVV10 single point, 6 runs (14 atoms): from 11 s (4×4×4 k-mesh) to 28 s (16 k-points, cell with vacuum) on 4 vCPUs (Intel Xeon), summing to 1.9 min.", "r²SCAN+rVV10 single point, 2 runs (14 atoms, 4×4×4 k-mesh): 10 to 12 s each on 16 vCPUs (Intel Xeon).", "r²SCAN+rVV10 relaxation in a fixed cell, 4 runs (14 atoms, 16 k-points, cell with vacuum): from 13 s (5 steps) to 17 s (6 steps) on 16 vCPUs (Intel Xeon), summing to 57 s.", "r²SCAN+rVV10 single point with band energies, 4 runs (14 atoms, 16 k-points, cell with vacuum): from 9 s (bands at 44 k-points) to 23 s (bands at 69 k-points) on 16 vCPUs, summing to 63 s.", "HSE06 single point with band energies (14 atoms, 12 k-points, bands at 2 k-points, cell with vacuum): 27 s on 32 vCPUs (Intel Xeon).", "HSE06 single point with band energies (14 atoms, 24 k-points, bands at 1 k-point): 12 s on 16 vCPUs (Intel Xeon).", "r²SCAN+rVV10+SOC single point with band energies (14 atoms, 12 k-points, bands at 16 k-points, cell with vacuum): 23 s on 16 vCPUs (Intel Xeon).", "Together these used 69 vCPU-minutes."]}}